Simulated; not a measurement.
{"formula": "Ca5Ga2Sn", "space_group": "I4/mcm", "property": "magnetic ground state among collinear orders", "method": {"name": "r²SCAN", "program": "dft", "known_error": "On metals with no moment on V to Ni or in an f shell in our tests, it told rightly whether a magnet has a net moment or is an antiferromagnet in 4 of 7, gave moments to 7 of 18 that have no magnetic order, and made weak magnets' moments several times too large. Its competing phases and elements may have used any of our builds. Put on one zero, their energies agreed within 0.13 meV per atom in nine of ten, but about one magnetic run in fifty ended in another state."}, "notes": ["The moments are spins alone, and a site's is that within a sphere whose radius is about 0.4 of its atom's shortest bond.", "A label such as Ca1 counts that element's sites, in the structure's order.", "The values leave out spin–orbit coupling."], "caution": "Some of these results are doubtful; see the notes after them.", "structure": {"cell": {"a": 8.059, "c": 14.741}, "sites": [["Ca", "4c", 0, 0, 0], ["Ca", "16l", 0.1804, 0.6804, 0.1373], ["Ga", "8h", 0.3904, 0.8904, 0], ["Sn", "4a", 0, 0, 0.25]], "relaxed_in": "r²SCAN", "starting_structure": "a calculated one from the Alexandria database"}, "values": {"magnetic_order": "antiferromagnetic", "kind_of_order_is_decided_in_this_method": false, "net_moment_μB_per_formula_unit": 0.0, "site_moments_μB": {"Ca1": [0.05, -0.05], "Ca2": [0.04, -0.04], "Ga": [0.05, -0.05]}, "list_of_orders": [{"order": "the ground state's order", "energy_meV_per_magnetic_atom": -2.8}, {"order": "no moments", "energy_meV_per_magnetic_atom": 0}]}, "ground_state": {"method": "r²SCAN", "program": "dft", "energy_above_hull_meV_per_atom": 1}, "notes_on_the_results": {"notes": ["By their coarse meshes of k-points, the list's energies can be several meV off.", "The magnetic order is undecided, since the lowest states are too close to rank with confidence. The values are for one of them. Spins are parallel out to 3.58 Å, and opposed in all of the Ca2–Ca2 pairs at 3.68 Å and in none at 4.05 Å. The spins form (001) layers 2.0 to 3.3 Å apart, three up and three down. Only some starts reach its moments, and DFT often gives such a metal moments that the real one lacks, so this one's may not be real.", "This is the lowest state found from seven collinear starts. The list's distances and energies, per Ca or Ga atom, are from rougher runs with fewer k-points, on the structure relaxed from parallel spins. With the full k-points, and relaxed only where that promised a gain, this state lies 2.8 meV per Ca or Ga atom below the state without moments. Relaxing this order promised next to no gain, so its structure is the one to which the parallel start relaxed."]}}